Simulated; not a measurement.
{"formula": "CdIn2Te3Se", "space_group": "P1", "property": "electric field gradients and quadrupole couplings", "method": {"name": "r²SCAN+rVV10", "program": "dft", "known_error": "In our tests on 74 crystals, 83 quadrupole couplings of various elements lay typically 10% from the measured ones, and within 25% four times in five, though small ones can be far off."}, "notes": ["The gradients are for atoms at rest. Vzz is the tensor's principal value of largest size. A coupling is the size of eQVzz/h, for the isotope's tabulated quadrupole moment Q (Stone, IAEA, INDC(NDS)-0833, 2021). A site's number counts its element's sites in the structure's order.", "Spin–orbit coupling is left out, which can move the gradients at and beside In and Te. In our tests it moved some heavy elements' by next to nothing, and Bi's in Bi₂Se₃ by over half.", "The remaining notes are on the crystal's structure and ground state.", "The gap in r²SCAN+rVV10 is typically 20 to 30% too narrow, by our tests.", "With spin–orbit coupling a gap in r²SCAN+rVV10 is usually too narrow, so it needn't be nearer the real one than the gap without."], "caution": "Some of these results are doubtful; see the notes after them.", "values": {"sites": {"Cd": {"Vzz_1e21_V_per_m2": 0.9, "asymmetry": 0.88}, "In1": {"Vzz_1e21_V_per_m2": -1.26, "asymmetry": 0.95, "Vzz_axis": "at 49° to its shortest bond (to Se)", "isotope": "115In", "quadrupole_coupling_size_MHz": 23.4, "highest_NQR_line_MHz": 3.61}, "In2": {"Vzz_1e21_V_per_m2": 2.33, "asymmetry": 0.31, "Vzz_axis": "at 68° to its shortest bond (to Se)", "isotope": "115In", "quadrupole_coupling_size_MHz": 43.5, "highest_NQR_line_MHz": 7.2}, "Te1": {"Vzz_1e21_V_per_m2": -24.6, "asymmetry": 0.5}, "Te2": {"Vzz_1e21_V_per_m2": -24.4, "asymmetry": 0.62}, "Te3": {"Vzz_1e21_V_per_m2": -23.6, "asymmetry": 0.63}, "Se": {"Vzz_1e21_V_per_m2": -16.1, "asymmetry": 0.59}}}, "structure": {"cell": {"a": 6.197, "b": 6.219, "c": 7.49, "alpha": 114.33, "beta": 113.67, "gamma": 90.67}, "sites": [["Cd", "1a", 0, 0, 0], ["In", "1a", 0.5182, 0.5195, 1.0016], ["In", "1a", 0.7549, 0.2777, 0.5141], ["Te", "1a", 0.1463, 0.1066, 0.727], ["Te", "1a", 0.3756, 0.8733, 0.2839], ["Te", "1a", 0.9256, 0.4303, 0.2824], ["Se", "1a", 0.6097, 0.6412, 0.7395]], "relaxed_in": "r²SCAN+rVV10", "starting_structure": "a calculated one from the Open Quantum Materials Database"}, "ground_state": {"method": "r²SCAN+rVV10", "program": "dft", "energy_above_hull_meV_per_atom": 7, "magnetic_order": "none"}, "notes_on_the_results": {"notes": ["By Löwdin's projections, In1's p orbital along the axis of Vzz holds 0.56 electrons, and the two across it 0.58 each on average; In2's p orbital along the axis of Vzz holds 0.58 electrons, and the two across it 0.57 each on average. These counts move charge from anions to cations, so they compare only between sites with like neighbours, and to about 0.03 electron. In our tests an imbalance of under 0.2 electron followed the gradient poorly.", "Where the asymmetry is near 1, Vzz's sign and axis say little."]}, "run_times": {"this_property": ["r²SCAN+rVV10 single point with electric field gradients (7 atoms, 180 k-points): 16 s on 16 vCPUs (Intel Xeon).", "r²SCAN+rVV10 single point (7 atoms, 180 k-points): 21 s on 16 vCPUs (Intel Xeon).", "Together these used 9.9 vCPU-minutes."]}}